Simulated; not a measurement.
{"series": "Loss of SH from MCl2(SH) as a radical, in the gas", "what_changes": "the central atom, M", "about": "These values are gathered from the members' own records, and the series may have further members that aren't given here. A pair of members is compared in the methods that have both. The methods disagree on it if two put it in opposite orders, each by more than any stated margin, and it's otherwise too close to tell if one is within that margin. Signs are counted likewise. A percentage is null where the mean size is within the margin. Agreement between methods doesn't show that they're right.", "quantities": [{"quantity": "the reaction's enthalpy at 298 K, in kJ/mol", "methods_and_checks": [{"for": ["ScCl2(SH)", "YCl2(SH)", "LaCl2(SH)"], "about": "Single points, in Gaussian bases, on PBE0-D3(BJ) structures, with shared vibrational and spin–orbit terms. CCSD(T) is in a triple-zeta basis, with MP2's correction to quadruple zeta. A member may never have been made. The check that follows covers only the members that are marked as within it. On 30 measured transition metals' bond enthalpies (nearly all to F, Cl or methyl, and none of them to Zr or Hf), ωB97M-V is off by a mean of 18 kJ/mol (4.8%), and passes the marks that were set beforehand."}, {"for": ["BCl2(SH)", "AlCl2(SH)", "GaCl2(SH)", "InCl2(SH)", "PCl2(SH)", "AsCl2(SH)", "SbCl2(SH)", "BiCl2(SH)"], "about": "Single points, in Gaussian bases, on PBE0-D3(BJ) structures, with shared vibrational and spin–orbit terms. CCSD(T) is in a triple-zeta basis, with MP2's correction to quadruple zeta. A member may never have been made. The check that follows covers only the members that are marked as within it. On 36 measured main-group bond enthalpies (nearly all to H, halogens or alkyls, and none of them to Ga or In), ωB97M-V is off by a mean of 10 kJ/mol (3.1%), and passes the marks that were set beforehand."}], "members": [{"member": "ScCl2(SH)", "ωB97M-V": 372.7, "PBE0-D3(BJ)": 376.8, "r²SCAN-D4": 382.8, "ωB97M(2)": 379.6, "CCSD(T)": 383.9}, {"member": "YCl2(SH)", "ωB97M-V": 396.4, "PBE0-D3(BJ)": 387.5, "r²SCAN-D4": 389.0, "ωB97M(2)": 385.9, "CCSD(T)": 390.5}, {"member": "LaCl2(SH)", "ωB97M-V": 398.7, "PBE0-D3(BJ)": 387.4, "r²SCAN-D4": 385.7, "ωB97M(2)": 388.2, "CCSD(T)": 384.4}, {"member": "BCl2(SH)", "ωB97M-V": 445.1, "PBE0-D3(BJ)": 432.6, "r²SCAN-D4": 420.3, "ωB97M(2)": 442.6, "CCSD(T)": 432.9}, {"member": "AlCl2(SH)", "ωB97M-V": 395.9, "PBE0-D3(BJ)": 379.6, "r²SCAN-D4": 377.5, "ωB97M(2)": 390.3, "CCSD(T)": 388.7}, {"member": "GaCl2(SH)", "ωB97M-V": 333.6, "PBE0-D3(BJ)": 330.2, "r²SCAN-D4": 326.5, "ωB97M(2)": 339.9, "CCSD(T)": 339.2}, {"member": "InCl2(SH)", "ωB97M-V": 295.1, "PBE0-D3(BJ)": 287.2, "r²SCAN-D4": 282.2, "ωB97M(2)": 296.5, "CCSD(T)": 290.7}, {"member": "PCl2(SH)", "ωB97M-V": 262.1, "PBE0-D3(BJ)": 257.1, "r²SCAN-D4": 250.5, "ωB97M(2)": 261.1, "CCSD(T)": 253.4}, {"member": "AsCl2(SH)", "ωB97M-V": 240.9, "PBE0-D3(BJ)": 245.1, "r²SCAN-D4": 240.4, "ωB97M(2)": 246.4, "CCSD(T)": 238.4}, {"member": "SbCl2(SH)", "ωB97M-V": 251.3, "PBE0-D3(BJ)": 255.1, "r²SCAN-D4": 250.9, "ωB97M(2)": 256.0, "CCSD(T)": 249.2}, {"member": "BiCl2(SH)", "ωB97M-V": 220.5, "PBE0-D3(BJ)": 227.5, "r²SCAN-D4": 224.6, "ωB97M(2)": 225.3, "CCSD(T)": 220.8}], "agreement": {"margin": 4.0, "all methods": {"on_each_member's_sign": {"agree": 11, "disagree": 0}, "on_each_pair's_order": {"agree": 49, "disagree": 3, "too_close_to_tell": 3}}, "PBE0-D3(BJ) against ωB97M-V": {"on_each_member's_sign": {"agree": 11, "disagree": 0}, "on_each_pair's_order": {"agree": 50, "disagree": 0, "too_close_to_tell": 5}, "mean_difference": -4.2, "mean_absolute_difference_as_percent_of_the_mean_size": 2.3, "mean_absolute_difference_in_changes_between_members_as_percent_of_their_mean_size": 10.2}, "r²SCAN-D4 against ωB97M-V": {"on_each_member's_sign": {"agree": 11, "disagree": 0}, "on_each_pair's_order": {"agree": 49, "disagree": 1, "too_close_to_tell": 5}, "mean_difference": -7.45, "mean_absolute_difference_as_percent_of_the_mean_size": 3.1, "mean_absolute_difference_in_changes_between_members_as_percent_of_their_mean_size": 13.1}, "ωB97M(2) against ωB97M-V": {"on_each_member's_sign": {"agree": 11, "disagree": 0}, "on_each_pair's_order": {"agree": 52, "disagree": 0, "too_close_to_tell": 3}, "mean_difference": -0.0455, "mean_absolute_difference_as_percent_of_the_mean_size": 1.7, "mean_absolute_difference_in_changes_between_members_as_percent_of_their_mean_size": 8.2}, "CCSD(T) against ωB97M-V": {"on_each_member's_sign": {"agree": 11, "disagree": 0}, "on_each_pair's_order": {"agree": 51, "disagree": 0, "too_close_to_tell": 4}, "mean_difference": -3.65, "mean_absolute_difference_as_percent_of_the_mean_size": 2.1, "mean_absolute_difference_in_changes_between_members_as_percent_of_their_mean_size": 9.4}}}, {"quantity": "the length of the bond that breaks, in Å", "methods_and_checks": ["Relaxed in PBE0-D3(BJ), in the DFT code. On 33 measured gas-phase bond lengths, PBE0-D3(BJ) is off by a mean of 0.009 Å (0.5%), and passes the marks that were set beforehand."], "members": [{"member": "ScCl2(SH)", "PBE0-D3(BJ)": 2.366}, {"member": "YCl2(SH)", "PBE0-D3(BJ)": 2.533}, {"member": "LaCl2(SH)", "PBE0-D3(BJ)": 2.675}, {"member": "BCl2(SH)", "PBE0-D3(BJ)": 1.787}, {"member": "AlCl2(SH)", "PBE0-D3(BJ)": 2.157}, {"member": "GaCl2(SH)", "PBE0-D3(BJ)": 2.164}, {"member": "InCl2(SH)", "PBE0-D3(BJ)": 2.355}, {"member": "PCl2(SH)", "PBE0-D3(BJ)": 2.108}, {"member": "AsCl2(SH)", "PBE0-D3(BJ)": 2.23}, {"member": "SbCl2(SH)", "PBE0-D3(BJ)": 2.407}, {"member": "BiCl2(SH)", "PBE0-D3(BJ)": 2.497}]}]}